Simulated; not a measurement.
{"formula": "Bi2O2S", "space_group": "I4/mmm", "property": "Seebeck coefficient against doping and temperature", "of": {"carriers": "electrons"}, "method": {"name": "Boltzmann equation at a constant relaxation time, on HSE06's bands with spin–orbit coupling, as our own script fitted them to its levels and r²SCAN's", "program": "The DFT code and BoltzTraP2 26.3.1", "known_error": "In our tests on 16 doped crystals with gaps under 1 eV in r²SCAN, it missed 66 measured coefficients by 20 μV/K in the median, and nine in ten by under 70."}, "notes": ["BoltzTraP2 interpolated the bands from 624 k-points that symmetry leaves distinct, and misses further points near the edges by about 1 meV.", "Each mass is that of one parabolic band with as many electrons and the same conductivity or Seebeck coefficient.", "The values without an axis are for grains of all orientations side by side.", "While one sign of carrier conducts, the coefficient depends on how the relaxation time changes with energy, and not on its length. The second set of values has scattering in proportion to the density of states, which in doped crystals missed measurements by more, nearly always falling short, and sometimes had the wrong sign.", "Doping only moves the Fermi level in the static crystal's bands, which is crude at 10²¹ per cm³. Phonon drag and polarons are left out, and whether the crystal can be so doped or so heated isn't calculated.", "The remaining notes are on the crystal's structure and ground state.", "Without spin–orbit coupling, the gap in r²SCAN of a compound of Pb, Bi or Po can be far wider than the real one, as it is in PbTe and Bi₂Te₃.", "With spin–orbit coupling a gap in r²SCAN is usually too narrow, so it needn't be nearer the real one than the gap without."], "caution": "Some of these results are doubtful; see the notes after them.", "structure": {"cell": {"a": 3.839, "c": 12.029}, "sites": [["Bi", "4e", 0, 0, 0.356], ["O", "4d", 0, 0.5, 0.25], ["S", "2a", 0, 0, 0]], "relaxed_in": "r²SCAN", "starting_structure": "a calculated one from the Alexandria database"}, "values": {"net_doping_per_cm3": [1e+18, 1e+19, 1e+20, 1e+21], "seebeck_coefficient_microvolt_per_K": {"300 K": [-308, -132, -38, null], "600 K": [-401, -212, -82, null], "900 K": [-463, -274, -129, null]}, "seebeck_coefficient_with_scattering_by_density_of_states_microvolt_per_K": {"300 K": [-258, -93, -10, null], "600 K": [-344, -158, -21, null], "900 K": [-395, -203, -43, null]}, "seebeck_coefficient_by_axis_microvolt_per_K": {"a": {"300 K": [-309, -133, -40, null], "600 K": [-403, -214, -86, null], "900 K": [-467, -278, -133, null]}, "c": {"300 K": [-305, -128, -27, null], "600 K": [-392, -201, -58, null], "900 K": [-445, -253, -99, null]}}, "conductivity_over_relaxation_time_1e18_per_ohm_m_s": {"300 K": [0.12, 1.2, 10, null], "600 K": [0.12, 1.1, 9.7, null], "900 K": [0.11, 1.1, 9.2, null]}, "conductivity_over_relaxation_time_by_axis_1e18_per_ohm_m_s": {"a": {"300 K": [0.16, 1.5, 13, null], "600 K": [0.15, 1.4, 13, null], "900 K": [0.14, 1.4, 12, null]}, "c": {"300 K": [0.063, 0.61, 4.2, null], "600 K": [0.057, 0.55, 3.8, null], "900 K": [0.05, 0.48, 3.5, null]}}, "undoped_seebeck_coefficient_microvolt_per_K": {"900 K": -294}, "undoped_seebeck_coefficient_with_scattering_by_density_of_states_microvolt_per_K": {"900 K": -625}, "undoped_seebeck_coefficient_by_axis_microvolt_per_K": {"a": {"900 K": -252}, "c": {"900 K": -588}}, "undoped_conductivity_over_relaxation_time_1e18_per_ohm_m_s": {"900 K": 0.0093}, "undoped_conductivity_over_relaxation_time_by_axis_1e18_per_ohm_m_s": {"a": {"900 K": 0.012}, "c": {"900 K": 0.0034}}, "undoped_carriers_of_each_sign_per_cm3": {"900 K": 6.6e+16}, "fermi_level_above_the_conduction_band_bottom_eV": {"300 K": [-0.02, 0.06, 0.29, null], "600 K": [-0.11, 0.03, 0.27, null], "900 K": [-0.22, -0.03, 0.24, null]}, "conductivity_mass_in_electron_masses": {"300 K": [0.23, 0.23, 0.28, null], "600 K": [0.24, 0.25, 0.29, null], "900 K": [0.26, 0.26, 0.31, null]}, "seebeck_mass_in_electron_masses": {"300 K": [0.23, 0.24, 0.27, null], "600 K": [0.24, 0.25, 0.31, null], "900 K": [0.27, 0.28, 0.36, null]}, "highest_power_factor_over_relaxation_time_1e10_W_per_m_K2_s": {"300 K": 3.6, "600 K": 13, "900 K": 26}, "doping_at_that_power_factor_per_cm3": {"300 K": 4e+20, "600 K": 4e+20, "900 K": 4e+20}, "seebeck_coefficient_at_that_power_factor_microvolt_per_K": {"300 K": -36, "600 K": -66, "900 K": -91}, "with_a_coefficient_of_at_least_100_microvolt_per_K": {"highest_power_factor_over_relaxation_time_1e10_W_per_m_K2_s": {"300 K": 2.1, "600 K": 6.2, "900 K": 23}, "doping_at_that_power_factor_per_cm3": {"300 K": 1e+19, "600 K": 6e+19, "900 K": 3e+20}, "seebeck_coefficient_at_that_power_factor_microvolt_per_K": {"300 K": -130, "600 K": -101, "900 K": -101}}, "gap_of_these_bands_eV": 1.27}, "ground_state": {"method": "r²SCAN", "program": "dft", "energy_above_hull_meV_per_atom": 0, "magnetic_order": "none"}, "notes_on_the_results": {"notes": ["The bands are r²SCAN's, corrected by a fit to HSE06's own levels at 62 k-points. Near the edges the fit misses a point that is left out of it by about 1 meV, on average.", "The bands have a gap of 1.27 eV, against a gap of 0.94 eV in r²SCAN with spin–orbit coupling.", "Within 0.3 eV of their bottom, the conduction bands have minima at Γ (one valley).", "The undoped values hang on the gap, and the coefficient above all on the assumption that electrons and holes have the same relaxation time. At 900 K they hold only for a perfect crystal, since a real one's defects can outnumber so few carriers. At 900 K the coefficient can be tens of μV/K off, since the sums count no state over 18 kT from the Fermi level. At 300 and 600 K the gap is too wide for the sums to give them.", "A null Seebeck coefficient at one doping is where the Fermi level would lie over 0.5 eV beyond the gap, which wasn't calculated.", "The highest power factor is sought among the dopings of 10¹⁷ to 10²¹ per cm³ that give the coefficient the carriers' own sign, and leave the Fermi level within 0.5 eV of the gap. At 300, 600 and 900 K it is still rising at one of those limits. At 300, 600 and 900 K its coefficient is under 100 μV/K in size, so the carriers' own conduction of heat would leave a poor thermoelectric."]}, "run_times": {"this_property": ["r²SCAN+SOC single point with band energies, 4 runs (5 atoms, 100 k-points): from 8 s (bands at 14 k-points) to 13 s (bands at 56 k-points) on 4 vCPUs (AMD EPYC), summing to 40 s.", "r²SCAN+SOC single point with band energies, 3 runs (5 atoms, 100 k-points): from 10 s (bands at 110 k-points) to 14 s (bands at 259 k-points) on 16 vCPUs (AMD EPYC), summing to 35 s.", "Gaussian-process model of a hybrid's correction to the bands, 3 runs: 2 s each on 4 vCPUs (AMD EPYC), summing to 6 s.", "HSE06+SOC single point with band energies, 2 runs (5 atoms, 72 k-points, light settings): 24 s (bands at 28 k-points) and 24 s (bands at 20 k-points) on 16 vCPUs (AMD EPYC).", "BoltzTraP2, band interpolation and Boltzmann transport (5 atoms, 4 bands, 624 irreducible k-points): 31 s on 4 vCPUs (AMD EPYC).", "BoltzTraP2, band interpolation and search for valleys (5 atoms, 4 bands, 624 irreducible k-points): 28 s on 4 vCPUs (AMD EPYC).", "Together these used 29 vCPU-minutes."]}}